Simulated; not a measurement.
{"formula": "MgRu6Ga5", "space_group": "Immm", "property": "orbital make-up of the electronic states", "method": {"name": "r²SCAN, with Löwdin's projections of the states", "program": "our DFT code", "known_error": "In our tests on 61 crystals, our DFT code and VASP agreed within 0.05 eV on a centre and 1 point on a share nine times in ten, but another choice of orbitals often changes a share by 10 to 60% of itself, and typically moves a centre by 0.1 eV, or by 0.3 for an early metal's d and 0.7 for a metal's p."}, "notes": ["Our DFT code projects the states on free atoms' orbitals, made orthogonal by Löwdin's method, and our own script averages over energy, so counts and shares are approximate.", "A shell's centre is the mean energy of the middle 80% of its filled states, over all its element's atoms, and its marks are the means around their 10% and 90% points. Its count includes its share of the bonds, so a formally empty shell has one too.", "Energies are from the Fermi level, and states are counted down to −12 eV, or −17 for Ga 4s and Ga 4p. A shell may have gaps between its marks, so its centre is a mean and needn't be a level. Weight in a distant band can pull a mark far out, and the centre too.", "Densities of states are of both spins, and are converged to about 5%, except beside narrow peaks and in dips. Those at the Fermi level are averaged over about 0.1 eV, so beside a steep edge they take in its tail.", "The rest of the states lies in shells that aren't named, such as most elements' outer s, or in no orbital, as between the atoms. Most metals' empty p shells aren't projected on, so their neighbours' counts and shares take in part of that weight."], "caution": "The crystal's structure or ground state is in some doubt; see the notes after the results.", "structure": {"cell": {"a": 4.264, "b": 6.05, "c": 12.788}, "sites": [["Mg", "2a", 0, 0, 0], ["Ru", "4h", 0, 0.2353, 0.5], ["Ru", "8l", 0, 0.2587, 0.1733], ["Ga", "2d", 0.5, 0, 0.5], ["Ga", "4i", 0, 0, 0.3323], ["Ga", "4j", 0.5, 0, 0.1571]], "relaxed_in": "r²SCAN", "starting_structure": "a calculated one from the Alexandria database"}, "values": {"filled_shells": {"Ru 4d": {"electrons_per_atom": 7.5, "centre_eV": -2.02, "lower_mark_eV": -4.7, "upper_mark_eV": -0.4}, "Ga 4s": {"electrons_per_atom": 1.0, "centre_eV": -7.29, "lower_mark_eV": -9.3, "upper_mark_eV": -4.2}, "Ga 4p": {"electrons_per_atom": 2.1, "centre_eV": -3.7, "lower_mark_eV": -7.4, "upper_mark_eV": -1.1}}, "states_at_the_fermi_level_per_eV_per_atom": 0.79, "mean_states_per_eV_per_atom_in_ranges_from_the_fermi_level": {"−1.5 to 0 eV": 1.13, "−0.3 to 0 eV": 1.04, "0 to 0.3 eV": 0.64, "0 to 1.5 eV": 0.33}, "shares_at_the_fermi_level_percent": {"Ru 4d": 87, "Ga 4p": 8, "Ga 4s": 1, "the rest": 4}, "states_at_the_fermi_level_per_eV_per_atom_of_its_element": {"Ru 4d": 1.38, "Ga 4s": 0.014, "Ga 4p": 0.15}}, "ground_state": {"method": "r²SCAN", "program": "our DFT code", "energy_above_hull_meV_per_atom": 25, "magnetic_order": "ferromagnetic", "kind_of_order_is_decided_in_this_method": false}, "notes_on_the_results": {"notes": ["Within 1.5 eV of the Fermi level the density of states, per eV and atom and averaged over about 0.1 eV, is highest (1.35) at −0.50 eV. It stays above half of that from −2.12 to +0.08 eV, which reaches beyond those 1.5 eV. Within 1.5 eV of the Fermi level it is lowest (0.16) at +1.40 eV.", "The remaining notes are on the crystal's structure and ground state.", "The magnetic order is undecided, since the lowest states are too close to rank with confidence. DFT often gives a metal weak moments that the real one lacks, so this one's may not be real.", "The ground state leaves out spin–orbit coupling, which is strong on Ru, and can change or remove the moments, and with them the order and any gap."]}, "run_times": {"this_property": ["Our DFT code, r²SCAN single point with density of states (12 atoms, 9×9×9 k-mesh, 16×16×16 k-mesh for the density of states, spin-polarised): 2.3 min on 16 vCPUs (AMD EPYC)."]}}